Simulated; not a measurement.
{"formula": "ScB3O6", "space_group": "C2", "property": "band gap under pressure", "method": {"name": "r²SCAN, from cells of slightly less and more volume with the shape and atoms relaxed, at 0 K", "program": "dft", "known_error": "In our tests of r²SCAN on nine mostly stiff crystals without moments, the gap's dE/d ln V was on average 1.0 eV from the measured one and its dE/dP 7 meV per GPa, though a soft crystal's error per GPa can be many times that."}, "notes": ["The remaining notes are on the crystal's structure and ground state.", "The gap in r²SCAN is typically 20 to 30% too narrow, by our tests."], "caution": "Some of these results are doubtful; see the notes after them.", "structure": {"cell": {"a": 6.078, "b": 5.854, "c": 6.479, "beta": 94.95}, "sites": [["Sc", "2a", 0, 0, 0], ["B", "2b", 0, 0.8787, 0.5], ["B", "4c", 0.2181, 0.1877, 0.7052], ["O", "4c", 0.0531, 0.0212, 0.6874], ["O", "4c", 0.1869, 0.7414, 0.4657], ["O", "4c", 0.2458, 0.7659, 0.0943]], "relaxed_in": "r²SCAN", "starting_structure": "a calculated one, made by putting other elements into a structure from the Materials Project or the Crystallography Open Database and relaxing it with the learned potential PET-OMat"}, "values": {"gap_slope_with_pressure_meV_per_GPa": null, "gap_slope_with_log_volume_eV": null, "least_direct_gap_slope_with_log_volume_eV": null, "hydrostatic_bulk_modulus_GPa": 57.5}, "ground_state": {"method": "r²SCAN", "program": "dft", "energy_above_hull_meV_per_atom": 42, "band_gap_eV": 4.8, "magnetic_order": "none"}, "notes_on_the_results": {"notes": ["With 2% less and more volume (steps of 0.02 in ln V), and the shape and atoms relaxed, the pressure changes by +1.01 and −1.29 GPa, which is a bulk modulus of 57.5 GPa. Each 1% of volume changes a by −0.07%, b by 0.71% and c by 0.24%, and the angles too.", "The r²SCAN gap changes by +6 meV when squeezed and by −20 meV when stretched. Those make no single slope. The squeezed side alone gives a dE/d ln V of −0.29 eV and the stretched side −0.99, and neither counts as a result.", "The least direct gap changes by +45 meV when squeezed and by −36 meV when stretched. Those make no single slope. The squeezed side alone gives a dE/d ln V of −2.24 eV and the stretched side −1.82, and neither counts as a result."]}, "run_times": {"this_property": ["r²SCAN relaxation in a fixed cell, 9 runs (10 atoms, 324 k-points): from 11 s (2 steps) to 18 s (5 steps) on 16 vCPUs (AMD EPYC), summing to 2.1 min.", "r²SCAN single point with band energies, 3 runs (10 atoms, 96 k-points): from 10 s (bands at 78 k-points) to 15 s (bands at 77 k-points) on 4 vCPUs (AMD EPYC), summing to 40 s.", "Together these used 36 vCPU-minutes."]}}